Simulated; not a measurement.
{"material": "amorphous SiO₂/largely crystalline HfO₂ with an oxide layer of In, at 3.6×10¹⁴ cations/cm²", "family": "thinner and thicker dipole layers between amorphous silica and largely crystalline hafnia", "design": {"dopant": "In", "codopant": null, "share": 50, "cations": 4}, "added_cations_1e14_per_cm2": {"In": 3.63}, "method": "Learned potentials made this structure. NEP89 quenched the two films, and PET-MAD relaxed them, and then, with every mass set to 25 u, melted the middle of the stack at 5000 K, held it at 3200 K for 4.5 ps, cooled it to 1400 K in 9 ps and then to 100 K, and relaxed it. r²SCAN at 500 eV (PAW, Γ point, dipole correction) then relaxed it for up to 12 steps, towards 0.12 eV/Å. Atoms tagged 0 stayed where the potentials put them, and those tagged 2 moved as one body. The undoped stacks' and crystalline oxides' values were calculated beforehand in the DFT code, with the same PAW files. A threshold shift is the vacuum step of a blank, which is the same stack with a layer of HfO₂, less this stack's. The blank's layer has as many cations as this one. What HSE06 adds to the blank is taken from a blank with eight. No cell was tested for whether bonds still join the silica to the hafnia.", "check_against_measurements": "At this dose the method failed its check. With La, Al and Y, mean shifts from the blank were 0.165 V off, where predicting no shift gives 0.166, though the three came out in the measured order. From the stack with no layer, which wasn't the check's zero, they were 0.05 V off. The measured values were interpolated or scaled from other doses, and the other elements and quantities are unchecked at this one. No measured shift was compared for In.", "limits": "There is no silicon channel, gate metal or fixed charge, and the layer was put at the interface by hand. The potentials have no explicit long-range electrostatics. PET-MAD's energies favour large dipoles more than r²SCAN's do, so it probably exaggerates differences between layers. The slab's free faces can set its gap. The melt's height is fixed by an assumed volume for each oxide, which the added thickness mostly repeats.", "note": "This is one small glass. Its step scatters from glass to glass by 0.6 to 1.2 V, depending on the layer, so only the mean of many is a prediction. A state's shares are as the DFT code divides it among the atoms, and another division would give other shares.", "zero_of_the_shifts": "The blank only adds HfO₂ to HfO₂, which should shift nothing, yet its vacuum step lies 0.21 ± 0.05 V from that of the stack with no layer, for an unknown cause. So the zero of these shifts is unsure by about that much, and those from the blank were mostly more negative than the measured ones. This layer's mean shift is negative from the blank and positive from the stack with no layer, so the calculation doesn't show which way it moves a threshold.", "threshold_shift_of_all_cells_V": {"mean": -0.152, "standard_error": 0.062, "cells": 127, "mean_from_the_stack_with_no_layer": 0.06}, "r2SCAN": {"vacuum_step_hafnia_less_silica_eV": -0.392, "slab_gap_eV": 2.847, "highest_filled_state_shares": {"O": 0.95, "Si": 0.0, "Hf": 0.05, "In": 0.0}, "lowest_empty_state_shares": {"O": 0.56, "Si": 0.03, "Hf": 0.07, "In": 0.35}, "threshold_shift_V": -1.426, "largest_force_left_eV_per_angstrom": 0.116, "dopants": {"In": {"effective_coordination_number": 4.57, "oxygen_bond_angstrom": 2.111, "share_of_its_oxygens_on_Si": 0.19, "share_of_its_oxygens_on_Hf": 0.81}}, "Si_O_Si_bridges": 45, "oxygens_on_one_Si": 6, "O_O_bonds": 0}, "structure_from_the_learned_potentials": {"cell_angstrom": [10.5, 10.5, 28.0], "elements": "O O O Si O O Si Si O O O O O O Si O O Si Si O O O Si O O Si Si Si Si O O O Si Si O O O O O O O O O Si O Si O O O O O O Si Si Si O Si O Si O Si O O Si O Si Si O O O O O O O Hf Hf O O O Hf O O O Hf O Hf Hf O O O O Hf O Hf O O Hf O Hf O Hf O O Hf O Hf O O O O O O Hf O O O O Hf Hf Hf O O O O O Hf O Hf O O O Hf Hf Hf O O Hf O Hf O O O O O In O O In In O O O O In", "tags": "0101010001001100011110011111000000101000011100110011001110000000111100112121111221111222211111112111122221221222211122112221111212112112212211211111111111", "positions_angstrom": [[1.491, 1.993, 8.878], [2.244, 4.1, 10.298], [9.067, 2.102, 5.372], [6.608, 9.144, 10.896], [9.126, 8.83, 7.53], [2.565, 7.899, 13.128], [10.117, 4.784, 8.254], [3.852, 3.66, 6.541], [1.049, 8.034, 7.596], [5.438, 8.614, 9.927], [8.272, 7.332, 5.529], [5.706, 0.946, 8.099], [7.41, 2.218, 9.699], [0.356, 10.136, 9.069], [5.2, 6.271, 7.155], [8.322, 10.027, 5.334], [3.523, 3.583, 8.101], [0.677, 0.966, 9.889], [2.102, 4.235, 11.884], [0.526, 4.347, 12.304], [10.226, 8.776, 12.381], [2.605, 4.09, 5.628], [10.39, 8.672, 8.532], [5.905, 0.869, 14.409], [8.585, 3.773, 11.509], [8.396, 2.229, 10.98], [5.099, 10.24, 13.492], [9.767, 4.832, 11.372], [1.323, 4.971, 6.003], [8.034, 4.657, 5.726], [4.728, 7.453, 6.15], [4.507, 6.543, 8.603], [7.152, 0.854, 8.85], [3.943, 8.838, 6.445], [3.144, 7.595, 10.56], [4.949, 4.838, 6.451], [10.174, 4.858, 9.83], [9.481, 3.463, 7.55], [6.614, 1.457, 5.653], [8.233, 0.871, 7.631], [0.058, 4.29, 5.264], [7.389, 10.17, 9.899], [1.212, 0.378, 14.48], [4.115, 7.952, 9.29], [1.112, 4.947, 7.631], [1.286, 8.006, 5.984], [1.649, 0.652, 11.196], [3.69, 2.012, 10.388], [4.82, 10.1, 6.019], [6.773, 6.34, 7.416], [9.862, 1.669, 10.522], [9.996, 7.842, 9.871], [9.26, 3.594, 5.932], [5.319, 1.043, 6.508], [2.772, 2.909, 9.333], [0.136, 7.656, 15.034], [2.981, 1.418, 11.738], [9.29, 6.03, 7.614], [9.034, 8.709, 5.905], [0.013, 8.662, 5.256], [8.076, 6.075, 6.533], [2.578, 8.879, 5.595], [1.52, 6.485, 5.506], [8.101, 0.973, 6.008], [7.768, 8.097, 11.343], [3.471, 7.033, 12.086], [9.377, 7.844, 11.382], [6.747, 9.334, 16.347], [3.565, 8.89, 8.024], [4.25, 2.17, 6.112], [6.029, 9.78, 12.247], [9.149, 2.461, 14.483], [6.868, 5.382, 22.038], [9.655, 9.045, 17.406], [4.155, 5.619, 22.138], [4.619, 9.35, 18.555], [8.178, 0.963, 17.158], [1.949, 3.876, 18.68], [9.547, 3.492, 18.257], [4.272, 1.717, 22.177], [8.179, 0.268, 22.18], [7.222, 6.574, 17.614], [2.26, 6.265, 16.334], [9.725, 0.364, 18.382], [4.629, 9.083, 14.449], [6.937, 7.31, 21.352], [1.373, 3.575, 20.569], [5.234, 7.332, 22.571], [10.453, 3.5, 22.157], [6.624, 4.234, 13.496], [1.343, 10.334, 18.443], [0.985, 7.732, 17.181], [7.719, 1.507, 12.228], [1.06, 8.926, 13.885], [8.406, 1.189, 19.803], [2.117, 9.023, 15.97], [9.53, 9.09, 21.973], [2.452, 2.772, 12.618], [6.184, 4.828, 16.81], [8.261, 4.652, 16.261], [2.453, 4.254, 16.872], [7.996, 8.068, 22.744], [8.282, 6.192, 20.207], [9.146, 5.119, 21.732], [5.663, 1.966, 20.744], [6.193, 0.712, 16.657], [2.686, 2.126, 21.096], [4.866, 5.406, 20.323], [0.129, 1.414, 16.848], [2.301, 5.032, 21.575], [2.95, 0.008, 22.337], [8.455, 9.023, 20.263], [6.357, 3.888, 20.59], [0.557, 4.176, 15.461], [3.335, 9.578, 20.025], [1.578, 7.199, 18.923], [10.229, 6.779, 22.218], [4.145, 8.946, 21.807], [8.958, 2.727, 16.556], [8.102, 7.956, 16.53], [4.603, 3.667, 22.652], [5.463, 0.027, 22.298], [7.99, 3.306, 21.636], [4.385, 4.158, 17.116], [4.416, 7.737, 17.634], [8.83, 5.296, 18.467], [4.083, 0.258, 17.104], [9.357, 1.811, 21.514], [6.953, 4.193, 18.706], [0.178, 0.362, 22.125], [6.737, 2.69, 16.048], [7.212, 2.475, 13.897], [6.799, 0.126, 20.672], [2.041, 0.514, 16.583], [9.87, 6.476, 17.184], [2.849, 7.36, 22.033], [1.659, 0.23, 20.604], [6.136, 0.201, 18.655], [1.265, 6.837, 20.826], [5.77, 8.781, 20.404], [0.341, 1.709, 19.971], [10.462, 5.156, 20.122], [0.807, 8.806, 20.94], [5.381, 6.111, 15.419], [3.896, 7.583, 15.676], [3.85, 0.535, 12.727], [2.948, 5.485, 12.361], [6.41, 6.253, 13.629], [9.769, 5.735, 15.101], [5.051, 7.025, 12.343], [2.451, 2.4, 15.896], [8.076, 7.002, 14.694], [9.404, 6.287, 11.944], [0.835, 2.41, 14.4]]}, "structure_after_r2SCAN": {"cell_angstrom": [10.5, 10.5, 28.0], "elements": "O O O Si O O Si Si O O O O O O Si O O Si Si O O O Si O O Si Si Si Si O O O Si Si O O O O O O O O O Si O Si O O O O O O Si Si Si O Si O Si O Si O O Si O Si Si O O O O O O O Hf Hf O O O Hf O O O Hf O Hf Hf O O O O Hf O Hf O O Hf O Hf O Hf O O Hf O Hf O O O O O O Hf O O O O Hf Hf Hf O O O O O Hf O Hf O O O Hf Hf Hf O O Hf O Hf O O O O O In O O In In O O O O In", "tags": "0101010001001100011110011111000000101000011100110011001110000000111100112121111221111222211111112111122221221222211122112221111212112112212211211111111111", "positions_angstrom": [[1.491, 1.993, 8.878], [2.259, 4.15, 10.248], [9.067, 2.102, 5.372], [6.591, 9.134, 10.849], [9.126, 8.83, 7.53], [2.441, 8.072, 13.028], [10.117, 4.784, 8.254], [3.852, 3.66, 6.541], [1.049, 8.034, 7.596], [5.4, 8.642, 9.892], [8.272, 7.332, 5.529], [5.706, 0.946, 8.099], [7.376, 2.245, 9.649], [0.35, 10.13, 9.092], [5.2, 6.271, 7.155], [8.322, 10.027, 5.334], [3.523, 3.583, 8.101], [0.645, 0.989, 9.882], [2.104, 4.28, 11.831], [0.505, 4.239, 12.246], [10.112, 8.912, 12.23], [2.605, 4.09, 5.628], [10.39, 8.672, 8.532], [5.808, 1.041, 14.245], [8.54, 3.831, 11.428], [8.357, 2.276, 10.933], [5.098, 10.323, 13.386], [9.762, 4.842, 11.354], [1.323, 4.971, 6.003], [8.034, 4.657, 5.726], [4.728, 7.453, 6.15], [4.507, 6.543, 8.603], [7.152, 0.854, 8.85], [3.943, 8.838, 6.445], [3.006, 7.667, 10.459], [4.949, 4.838, 6.451], [10.196, 4.886, 9.823], [9.481, 3.463, 7.55], [6.614, 1.457, 5.653], [8.233, 0.871, 7.631], [0.058, 4.29, 5.264], [7.409, 10.149, 9.868], [1.075, 0.655, 14.239], [4.084, 7.955, 9.275], [1.112, 4.947, 7.631], [1.286, 8.006, 5.984], [1.604, 0.736, 11.202], [3.692, 2.018, 10.33], [4.82, 10.1, 6.019], [6.773, 6.34, 7.416], [9.817, 1.703, 10.47], [9.961, 7.803, 9.828], [9.26, 3.594, 5.932], [5.319, 1.043, 6.508], [2.762, 2.921, 9.319], [-0.063, 7.995, 14.868], [2.97, 1.485, 11.695], [9.29, 6.03, 7.614], [9.034, 8.709, 5.905], [0.013, 8.662, 5.256], [8.076, 6.075, 6.533], [2.578, 8.879, 5.595], [1.52, 6.485, 5.506], [8.101, 0.973, 6.008], [7.701, 8.012, 11.274], [3.316, 7.162, 12.005], [9.33, 7.853, 11.328], [6.606, 9.621, 16.198], [3.565, 8.89, 8.024], [4.25, 2.17, 6.112], [6.073, 9.825, 12.189], [8.972, 2.765, 14.27], [6.678, 5.668, 21.807], [9.478, 9.353, 17.203], [3.966, 5.906, 21.907], [4.453, 9.613, 18.339], [8.008, 1.282, 16.947], [1.761, 4.15, 18.454], [9.358, 3.764, 18.067], [4.082, 2.003, 21.946], [7.99, 0.554, 21.949], [7.044, 6.856, 17.381], [2.041, 6.546, 16.113], [9.545, 0.678, 18.158], [4.632, 9.157, 14.319], [6.747, 7.596, 21.12], [1.183, 3.862, 20.337], [5.044, 7.618, 22.34], [10.263, 3.786, 21.926], [6.474, 4.439, 13.19], [1.163, 10.613, 18.184], [0.79, 8.087, 16.996], [7.642, 1.577, 12.162], [0.947, 9.192, 13.718], [8.223, 1.47, 19.576], [1.963, 9.312, 15.736], [9.34, 9.376, 21.742], [2.567, 2.87, 12.549], [6.002, 5.071, 16.617], [8.098, 4.946, 16.038], [2.264, 4.544, 16.661], [7.806, 8.354, 22.513], [8.093, 6.479, 19.976], [8.956, 5.405, 21.5], [5.473, 2.252, 20.513], [6.036, 0.996, 16.476], [2.496, 2.412, 20.864], [4.676, 5.693, 20.092], [-0.042, 1.709, 16.581], [2.111, 5.318, 21.344], [2.76, 0.295, 22.106], [8.265, 9.309, 20.031], [6.168, 4.174, 20.358], [0.345, 4.446, 15.318], [3.148, 9.873, 19.782], [1.408, 7.478, 18.694], [10.039, 7.065, 21.986], [3.955, 9.232, 21.576], [8.8, 3.043, 16.349], [7.942, 8.235, 16.32], [4.413, 3.953, 22.421], [5.274, 0.313, 22.066], [7.801, 3.593, 21.405], [4.193, 4.429, 16.924], [4.237, 8.0, 17.424], [8.665, 5.585, 18.257], [3.916, 0.532, 16.878], [9.167, 2.098, 21.283], [6.784, 4.467, 18.486], [-0.012, 0.648, 21.894], [6.549, 2.991, 15.808], [7.047, 2.712, 13.712], [6.61, 0.413, 20.44], [1.906, 0.801, 16.36], [9.701, 6.786, 16.995], [2.659, 7.646, 21.802], [1.469, 0.516, 20.373], [5.944, 0.503, 18.446], [1.075, 7.123, 20.595], [5.58, 9.067, 20.173], [0.16, 1.99, 19.73], [10.275, 5.447, 19.887], [0.617, 9.092, 20.709], [5.196, 6.279, 15.187], [3.708, 7.741, 15.484], [3.824, 0.528, 12.606], [2.761, 5.632, 12.322], [6.296, 6.456, 13.455], [9.624, 6.046, 14.917], [4.894, 7.148, 12.181], [2.286, 2.689, 15.677], [7.912, 7.288, 14.482], [9.485, 6.315, 11.957], [0.621, 2.668, 14.262]]}, "run_times": ["melt and quench of 2 cells with the learned potential PET-MAD, 64 runs (154 atoms): 1,990 to 5,156 s each on 4 vCPUs (AMD EPYC, Intel Xeon).", "r²SCAN relaxation, 127 runs (154 atoms): 94 to 569 s each on 16 vCPUs (AMD EPYC, Intel Xeon).", "HSE06 single point, 4 runs (154 atoms): 332 to 412 s each on 16 vCPUs (AMD EPYC)."]}